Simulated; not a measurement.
{"step": "CH3NH* → CH3* + NH*", "face": "MnP-type RhSi(011)", "about": "Part of a network of reactions for the thermal atomic layer deposition of RhSi on itself. The slab was cut from the crystal at rev-vdW-DF2's lattice (a = 5.570, b = 3.107, c = 6.393 Å), and is 7.0 Å thick, with its lowest 50% of atoms held and Si outermost. In rev-vdW-DF2 it had the lowest surface energy of 38 endings of 9 low-index faces that aren't polar, each in its smallest cell, at chemical potentials midway between those of the film's equilibria with its two neighbouring solids. In rev-vdW-DF2's tests of this slab with Cl, CO and an adatom, a finer k-mesh than the energies' moved an energy of adsorption by up to 0.02 eV (1.2%), and more held layers by 0.05 eV (3.8%), where the percentages are of those energies' mean size. The film is taken to be this form of the crystal, though it may grow in another, or be amorphous.", "method": "Plane-wave PAW DFT in our DFT code. rev-vdW-DF2 made the structures and vibrations, from starts that learned potentials proposed, and r²SCAN+rVV10, optB88-vdW and RPBE are single points on those structures. optB88-vdW is close kin to rev-vdW-DF2, so their agreement shows little, and RPBE has no dispersion, so it binds large fragments too weakly. A star marks what is adsorbed. Each fragment is alone in its cell on a clean face, where a film that grows is crowded and rough. Energies are electronic, with no zero-point energy unless they say so. The slab is Rh48Si48, with its lowest 48 atoms held, in a cell of 1.58 nm² by 22.5 Å, with a dipole correction. Its k-mesh is 2×2 shifted for structures and 2×2 shifted for energies, which are extrapolated from a Gaussian smearing of 0.2 eV. Each energy had a search for lower electronic states. rev-vdW-DF2's also tested for a magnet, and the other methods have spin only where it found one. Wavenumbers are with the slab held still, so by the reduced mass the stretch of a bond to one of its atoms is too low, by up to about half where that atom is much the lighter. Reactants and products are each at their lowest found, and apart, from runs that aren't among those timed here. Atoms count as bonded within 1.22 times the sum of their covalent radii plus 0.1 Å, and hollows of different stacking aren't told apart.", "search": "The learned potential PET-MAD began 18 scans and 40 guesses with the bonds half made, and refined the lowest, which it also tried at 24 other places. Another learned potential climbed from 32 copies of the lowest tops. DFT tried 4 of the lowest paths, and a lower one may exist. Moves between sites and conformers are taken to be faster than the step. One calculator jumped between all these structures, which is the likely cause of any warning on its trajectory's energy.", "known_errors": ["Against 15 barriers of small molecules on Ru, Rh, Ir and NiAl, derived from measurements (three are those of functionals that match molecular beams, one of them RPBE), the mean absolute error was 0.41 eV (46% of the mean size) in rev-vdW-DF2, 0.50 (55%) in r²SCAN+rVV10, 0.35 (39%) in optB88-vdW and 0.16 (18%) in RPBE. On average rev-vdW-DF2 put the 7 from the gas 0.56 eV (77%) too low, the 5 splittings on the surface 0.29 eV (31%) too low and the 3 recombinations 0.28 eV (22%) too high. In rev-vdW-DF2, 29 differences between them of over 0.2 eV (0.87 on average) were 58% off, and 86% had the right sign. So rev-vdW-DF2 missed our pass mark (0.2 eV and 25%, with differences under 50% off and 85% right in sign). RPBE met it. Trends between faces are barely tested. No measured case had a halogen, a precursor or a large ligand, or was on Mo or a silicide.", "A random 162 steps were searched again on PET-MAD alone, about three times as hard and from another seed. In rev-vdW-DF2 its top was over 0.1 eV lower (about 14% of a typical barrier) in 24, and that much higher in 11. Only 10 of the lower ones were converged saddles that lead to the products, and those were at most 0.5 eV lower.", "As a test of the program alone, VASP made r²SCAN+rVV10 single points on the same structures for 1099 steps of smaller fragments without spin. Its barriers differed from our DFT code's by a mean 0.004 eV (0.6% of their mean size), and by at most 0.03."], "outcome": "The top is a saddle that was converged on DFT's forces, with a negative curvature along its mode. DFT relaxations from its two sides gave the structures before and after it. Those could stop at 0.05 eV/Å, so either may be a shelf and no true minimum.", "top_above_the_reactants_eV": {"rev-vdW-DF2": 2.72, "r²SCAN+rVV10": 2.91, "optB88-vdW": 2.73, "RPBE": 2.97, "range": "0.25 eV, 9% of their mean size (0.19 eV without RPBE)"}, "reaction_energy_eV": {"rev-vdW-DF2": 0.5, "r²SCAN+rVV10": 0.47, "optB88-vdW": 0.49, "RPBE": 0.6, "range": "0.13 eV, 25% of their mean size (0.03 eV without RPBE)", "signs": "agree"}, "rates": {"about": "By transition-state theory, at kT/h over the highest in free energy of the top and the two sides, with no tunnelling, diffusion or count of equivalent paths. Where two fragments meet, a constant is per site, and is to be multiplied by both coverages. The adsorbate's atoms vibrate harmonically on a rigid slab, with imaginary modes and those under 50 cm⁻¹ raised to that, which understates the entropy of what is loosely bound.", "°C": [200, 300, 400], "forward": {"rev-vdW-DF2_zero_point_change_to_the_top_eV": -0.1, "rev-vdW-DF2_prefactor_over_the_top_at_300_°C_per_s": "1.1e+12", "log10_rate_constant_per_s": {"rev-vdW-DF2": [-15.9, -11.0, -7.5], "r²SCAN+rVV10": [-18.0, -12.7, -9.0], "optB88-vdW": [-16.1, -11.1, -7.6], "RPBE": [-18.5, -13.2, -9.4], "range": [2.6, 2.2, 1.9], "range_without_RPBE": [2.1, 1.7, 1.5]}}, "backward": {"rev-vdW-DF2_zero_point_change_to_the_top_eV": -0.01, "rev-vdW-DF2_prefactor_over_the_top_at_300_°C_per_s": "2.2e+12", "log10_rate_constant_per_s": {"rev-vdW-DF2": [-11.2, -7.1, -4.2], "r²SCAN+rVV10": [-13.6, -9.1, -5.9], "optB88-vdW": [-11.5, -7.3, -4.4], "RPBE": [-12.8, -8.4, -5.3], "range": [2.4, 2.0, 1.7], "range_without_RPBE": [2.4, 2.0, 1.7]}}}, "in_rev-vdW-DF2": {"apart": {"CH3NH*": "N to 1 Si", "CH3*": "C to 1 Si", "NH*": "N to 1 Rh and 1 Si"}, "along_the_path": {"before": {"eV_against_the_top_on_the_structures_mesh": -2.46, "parting_C1–N5_Å": 1.47, "bonded": "N to 1 Rh and 1 Si"}, "top": {"eV_against_the_top_on_the_structures_mesh": 0.0, "parting_C1–N5_Å": 2.08, "bonded": "C to 1 Rh; N to 1 Rh and 1 Si"}, "after": {"eV_against_the_top_on_the_structures_mesh": -0.8, "parting_C1–N5_Å": 2.7, "bonded": "C to 1 Rh; N to 1 Rh and 1 Si"}}, "at_the_top": {"bonds_to_the_slab_Å": {"C1–Rh(s)": [2.47], "N5–Si(s)": [1.74], "N5–Rh(s)": [2.23]}, "own_bonds_Å": {"C1–H2": 1.09, "C1–H3": 1.09, "C1–H4": 1.1, "N5–H6": 1.03}, "bader_charge_e": -0.86, "bader_charges_e": {"C1": -0.04, "H2": 0.04, "H3": 0.05, "H4": 0.05, "N5": -1.32, "H6": 0.36}, "work_function_eV": {"clean": 4.84, "with_it": 4.71}, "d_band_centre_of_the_bonded_atoms_when_clean_eV": -2.07, "largest_move_of_a_slab_atom_Å": 0.21, "wavenumbers_cm-1": "491i 117 187 250 257 273 476 688 748 809 993 1112 1374 1385 2935 3075 3136 3367", "structure_Å": "C1 0.00 0.00 1.97; H2 0.99 0.00 2.43; H3 -0.79 0.37 2.62; H4 -0.24 -0.96 1.50; N5 0.44 1.94 1.36; H6 1.45 1.87 1.52; Rh(s) -0.16 0.71 -0.39; Si(s) -0.02 3.15 0.20"}}, "run_times": ["a search for a fragment's poses with the learned potential PET-MAD (102 atoms): 271 s on 16 vCPUs (Intel Xeon).", "a search for a step's saddles with the learned potential PET-MAD (102 atoms): 1,024 s on 16 vCPUs (AMD EPYC).", "rev-vdW-DF2 search for a saddle and its ends in our DFT code, with the learned potential PET-MAD choosing the steps, 2 runs (102 atoms): 584 to 2,558 s each on 16 vCPUs (AMD EPYC, Intel Xeon).", "rev-vdW-DF2 relaxation of a slab in our DFT code (96 atoms): 34 s on 16 vCPUs (AMD EPYC).", "rev-vdW-DF2 single point on a slab in our DFT code, with a search for lower electronic states, 3 runs (96 to 102 atoms): 20 to 262 s each on 16 vCPUs (AMD EPYC).", "r²SCAN+rVV10 single point on a slab in our DFT code, with a search for lower electronic states, 2 runs (96 to 102 atoms): 98 to 162 s each on 16 vCPUs (AMD EPYC).", "optB88-vdW single point on a slab in our DFT code, with a search for lower electronic states, 2 runs (96 to 102 atoms): 34 to 55 s each on 16 vCPUs (AMD EPYC, Intel Xeon).", "RPBE single point on a slab in our DFT code, with a search for lower electronic states, 2 runs (96 to 102 atoms): 19 to 34 s each on 16 vCPUs (AMD EPYC).", "searches for saddles and their ends with a learned potential, and not DFT (102 atoms): 28 s on one shared H100.", "rev-vdW-DF2 force constants of an adsorbate by finite differences in our DFT code (102 atoms): 2,703 s on 16 vCPUs (Intel Xeon)."]}